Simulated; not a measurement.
{"material": "amorphous BTaO₄ on GaN", "family": "amorphous insulators on GaN and silicon carbide", "design": {"channel": "GaN", "host": "Ta", "guest": "B", "share": 0.5, "nitrogen": 0}, "what": "one periodic stack of amorphous BTaO₄ and GaN(0001), with two interfaces", "formula": "Ga120Ta19B19H18N120O85", "method": "Quenched from the melt with the learned potential PET-MAD, and partly relaxed in r²SCAN with the channel's inner planes held. The barriers use this stack's line-up, HSE06 edges for the channel, and dielectric-dependent PBE0 edges for the vibrating glass. The channel is two mirrored halves, whose backs are capped with hydrogen and face each other across a gap.", "check_against_measurements": {"summary": "Barriers for holes were compared with 18 photoemission values from three groups, mostly of simple oxides on GaN. A change of insulator within one group's values was 0.63 eV off, against 1.03 eV for predicting no change, but among the metal oxides alone it was hardly better than predicting no change. Barriers for electrons failed the same check (1.6 eV off, no better than no change), and oxynitrides, the interface's own dipole and the other properties are unchecked.", "properties": {"barrier for holes": {"bar": "missed, with an error in a change of 0.63 eV, where 0.5 was allowed and predicting no change gives 1.03", "least_change_taken_as_resolved": "0.65 eV"}}, "failed": {"barrier for electrons": "an error in a change of 1.63 eV, against a bar of 0.50 and 1.60 for predicting no change"}}, "known_limit": "Against 12 measured cases on GaN and SiC, ten of this method's conduction edges were within about 0.8 eV, as often high as low. MgO's was about 3 eV too low, and that of an oxide of Al and Ti 1.5 eV too high. So a change in the barrier for electrons between insulators was no better than predicting none.", "caveats": ["By our own rule, a cell is partly crystallised if its cations' strongest Bragg peak is over half a perfect crystal's. Glassy ones have 0.15 to 0.4 of it, and some lie between.", "The hybrid's gaps of these glasses can miss those of real films by about 2 eV either way. Silica's is 9.9 eV against a measured 8.9 (Afanas'ev and Stesmans, 2000), and MgO's barriers on GaN are 2.3 eV for holes and 0.1 for electrons, against a measured 1.2 and 2.8 (Supardan and colleagues, 2019)."], "against_photoemission": "This very pair wasn't compared. In the check's Ta₂O₅ on GaN, the insulator's conduction edge over the channel's valence edge is 0.78 eV above one group's measured value, and the barrier for holes is 0.44 eV above one group's measured value. This design may miss by another amount.", "quench_ps": 13.8, "partly_crystallised": false, "strongest_bragg_peak_of_the_cations": 0.221, "barriers_ev": {"electrons": 1.959, "holes": 1.41}, "r2scan_gap_at_one_k_point_ev": 2.218, "largest_force_left_ev_angstrom": 0.069, "structure_from_learned_potential": {"lattice_angstrom": [[9.567, 5.524, 0.0], [-9.567, 5.524, 0.0], [0.0, 0.0, 47.419]], "sites_fractional": [["Ga", 0.9971, 0.4993, 0.5932], ["Ga", 0.1638, 0.8301, 0.5915], ["Ga", 0.9991, 0.9967, 0.5917], ["Ga", 0.174, 0.3353, 0.595], ["Ga", 0.3312, 0.664, 0.5919], ["Ga", 0.3329, 0.1661, 0.5853], ["Ga", 0.5035, 0.5038, 0.5915], ["Ga", 0.6671, 0.8333, 0.5918], ["Ga", 0.5009, 0.9977, 0.5938], ["Ga", 0.6709, 0.3358, 0.5913], ["Ga", 0.8359, 0.6658, 0.5891], ["Ga", 0.835, 0.1707, 0.5907], ["N", 0.1644, 0.6646, 0.5784], ["N", 0.3346, 0.999, 0.5788], ["N", 0.1652, 0.1652, 0.5784], ["N", 0.3354, 0.4979, 0.5783], ["N", 0.5003, 0.8311, 0.5789], ["N", 0.5008, 0.3338, 0.5787], ["N", 0.6684, 0.6701, 0.5772], ["N", 0.8329, 0.0003, 0.5789], ["N", 0.663, 0.164, 0.5782], ["N", 0.8342, 0.4997, 0.5764], ["N", 0.0018, 0.8353, 0.5771], ["N", 0.008, 0.3359, 0.5793], ["Ga", 0.1657, 0.6655, 0.5374], ["Ga", 0.3338, 0.9981, 0.5367], ["Ga", 0.1647, 0.167, 0.5367], ["Ga", 0.3331, 0.4992, 0.5374], ["Ga", 0.5, 0.8326, 0.5375], ["Ga", 0.502, 0.3353, 0.5365], ["Ga", 0.6669, 0.6676, 0.5366], ["Ga", 0.8328, 0.9997, 0.5372], ["Ga", 0.6656, 0.1659, 0.5373], ["Ga", 0.8342, 0.5, 0.5363], ["Ga", 0.0004, 0.8338, 0.5365], ["Ga", 0.0022, 0.3347, 0.5379], ["N", 0.0, 0.5, 0.5234], ["N", 0.1667, 0.8333, 0.5234], ["N", 0.0, 0.0, 0.5234], ["N", 0.1667, 0.3333, 0.5234], ["N", 0.3333, 0.6667, 0.5234], ["N", 0.3333, 0.1667, 0.5234], ["N", 0.5, 0.5, 0.5234], ["N", 0.6667, 0.8333, 0.5234], ["N", 0.5, 0.0, 0.5234], ["N", 0.6667, 0.3333, 0.5234], ["N", 0.8333, 0.6667, 0.5234], ["N", 0.8333, 0.1667, 0.5234], ["Ga", 0.0, 0.5, 0.4822], ["Ga", 0.1667, 0.8333, 0.4822], ["Ga", 0.0, 0.0, 0.4822], ["Ga", 0.1667, 0.3333, 0.4822], ["Ga", 0.3333, 0.6667, 0.4822], ["Ga", 0.3333, 0.1667, 0.4822], ["Ga", 0.5, 0.5, 0.4822], ["Ga", 0.6667, 0.8333, 0.4822], ["Ga", 0.5, 0.0, 0.4822], ["Ga", 0.6667, 0.3333, 0.4822], ["Ga", 0.8333, 0.6667, 0.4822], ["Ga", 0.8333, 0.1667, 0.4822], ["N", 0.1667, 0.6667, 0.4687], ["N", 0.3333, 1.0, 0.4687], ["N", 0.1667, 0.1667, 0.4687], ["N", 0.3333, 0.5, 0.4687], ["N", 0.5, 0.8333, 0.4687], ["N", 0.5, 0.3333, 0.4687], ["N", 0.6667, 0.6667, 0.4687], ["N", 0.8333, 1.0, 0.4687], ["N", 0.6667, 0.1667, 0.4687], ["N", 0.8333, 0.5, 0.4687], ["N", 0.0, 0.8333, 0.4687], ["N", 1.0, 0.3333, 0.4687], ["Ga", 0.1667, 0.6667, 0.4274], ["Ga", 0.3333, 1.0, 0.4274], ["Ga", 0.1667, 0.1667, 0.4274], ["Ga", 0.3333, 0.5, 0.4274], ["Ga", 0.5, 0.8333, 0.4274], ["Ga", 0.5, 0.3333, 0.4274], ["Ga", 0.6667, 0.6667, 0.4274], ["Ga", 0.8333, 1.0, 0.4274], ["Ga", 0.6667, 0.1667, 0.4274], ["Ga", 0.8333, 0.5, 0.4274], ["Ga", 0.0, 0.8333, 0.4274], ["Ga", 1.0, 0.3333, 0.4274], ["N", 0.0, 0.5, 0.4139], ["N", 0.1667, 0.8333, 0.4139], ["N", 0.0, 0.0, 0.4139], ["N", 0.1667, 0.3333, 0.4139], ["N", 0.3333, 0.6667, 0.4139], ["N", 0.3333, 0.1667, 0.4139], ["N", 0.5, 0.5, 0.4139], ["N", 0.6667, 0.8333, 0.4139], ["N", 0.5, 0.0, 0.4139], ["N", 0.6667, 0.3333, 0.4139], ["N", 0.8333, 0.6667, 0.4139], ["N", 0.8333, 0.1667, 0.4139], ["Ga", 0.0, 0.5, 0.3726], ["Ga", 0.1667, 0.8333, 0.3726], ["Ga", 0.0, 0.0, 0.3726], ["Ga", 0.1667, 0.3333, 0.3726], ["Ga", 0.3333, 0.6667, 0.3726], ["Ga", 0.3333, 0.1667, 0.3726], ["Ga", 0.5, 0.5, 0.3726], ["Ga", 0.6667, 0.8333, 0.3726], ["Ga", 0.5, 0.0, 0.3726], ["Ga", 0.6667, 0.3333, 0.3726], ["Ga", 0.8333, 0.6667, 0.3726], ["Ga", 0.8333, 0.1667, 0.3726], ["N", 0.1667, 0.6667, 0.3591], ["N", 0.3333, 1.0, 0.3591], ["N", 0.1667, 0.1667, 0.3591], ["N", 0.3333, 0.5, 0.3591], ["N", 0.5, 0.8333, 0.3591], ["N", 0.5, 0.3333, 0.3591], ["N", 0.6667, 0.6667, 0.3591], ["N", 0.8333, 1.0, 0.3591], ["N", 0.6667, 0.1667, 0.3591], ["N", 0.8333, 0.5, 0.3591], ["N", 0.0, 0.8333, 0.3591], ["N", 1.0, 0.3333, 0.3591], ["H", 0.3333, 1.0, 0.3376], ["H", 0.1667, 0.1667, 0.3376], ["H", 0.3333, 0.5, 0.3376], ["H", 0.5, 0.8333, 0.3376], ["H", 0.6667, 0.6667, 0.3376], ["H", 0.6667, 0.1667, 0.3376], ["H", 0.8333, 0.5, 0.3376], ["H", 0.0, 0.8333, 0.3376], ["H", 1.0, 0.3333, 0.3376], ["Ga", 0.0019, 0.5013, 0.001], ["Ga", 0.1646, 0.8357, 0.0015], ["Ga", 0.9991, 0.0003, 0.0001], ["Ga", 0.167, 0.3308, 0.0002], ["Ga", 0.3384, 0.6715, 0.0019], ["Ga", 0.3297, 0.167, 0.9977], ["Ga", 0.5039, 0.5027, 0.0014], ["Ga", 0.6674, 0.8355, 0.0004], ["Ga", 0.4998, 0.0006, 0.0003], ["Ga", 0.6668, 0.3343, 0.9986], ["Ga", 0.837, 0.6711, 0.0021], ["Ga", 0.834, 0.166, 0.0014], ["N", 0.1693, 0.6695, 0.0139], ["N", 0.3337, 0.0037, 0.0129], ["N", 0.1659, 0.1667, 0.0136], ["N", 0.334, 0.5001, 0.0133], ["N", 0.5016, 0.8356, 0.0146], ["N", 0.4983, 0.3309, 0.0127], ["N", 0.6691, 0.6705, 0.0145], ["N", 0.8333, 0.9993, 0.0146], ["N", 0.6665, 0.1691, 0.0128], ["N", 0.8343, 0.4999, 0.0134], ["N", 0.9991, 0.8366, 0.0154], ["N", 0.0022, 0.3342, 0.0138], ["Ga", 0.167, 0.6672, 0.055], ["Ga", 0.3336, 0.0012, 0.0543], ["Ga", 0.1667, 0.1664, 0.0546], ["Ga", 0.3333, 0.4996, 0.0548], ["Ga", 0.5008, 0.8339, 0.0552], ["Ga", 0.4995, 0.3321, 0.0541], ["Ga", 0.6672, 0.6678, 0.0551], ["Ga", 0.8336, 0.9994, 0.055], ["Ga", 0.6666, 0.1673, 0.0544], ["Ga", 0.8331, 0.4994, 0.0547], ["Ga", 0.9997, 0.8342, 0.0555], ["Ga", 0.0006, 0.3332, 0.0548], ["N", 0.0, 0.5, 0.0683], ["N", 0.1667, 0.8333, 0.0683], ["N", 0.0, 0.0, 0.0683], ["N", 0.1667, 0.3333, 0.0683], ["N", 0.3333, 0.6667, 0.0683], ["N", 0.3333, 0.1667, 0.0683], ["N", 0.5, 0.5, 0.0683], ["N", 0.6667, 0.8333, 0.0683], ["N", 0.5, 0.0, 0.0683], ["N", 0.6667, 0.3333, 0.0683], ["N", 0.8333, 0.6667, 0.0683], ["N", 0.8333, 0.1667, 0.0683], ["Ga", 0.0, 0.5, 0.1095], ["Ga", 0.1667, 0.8333, 0.1095], ["Ga", 0.0, 0.0, 0.1095], ["Ga", 0.1667, 0.3333, 0.1095], ["Ga", 0.3333, 0.6667, 0.1095], ["Ga", 0.3333, 0.1667, 0.1095], ["Ga", 0.5, 0.5, 0.1095], ["Ga", 0.6667, 0.8333, 0.1095], ["Ga", 0.5, 0.0, 0.1095], ["Ga", 0.6667, 0.3333, 0.1095], ["Ga", 0.8333, 0.6667, 0.1095], ["Ga", 0.8333, 0.1667, 0.1095], ["N", 0.1667, 0.6667, 0.123], ["N", 0.3333, 1.0, 0.123], ["N", 0.1667, 0.1667, 0.123], ["N", 0.3333, 0.5, 0.123], ["N", 0.5, 0.8333, 0.123], ["N", 0.5, 0.3333, 0.123], ["N", 0.6667, 0.6667, 0.123], ["N", 0.8333, 1.0, 0.123], ["N", 0.6667, 0.1667, 0.123], ["N", 0.8333, 0.5, 0.123], ["N", 0.0, 0.8333, 0.123], ["N", 1.0, 0.3333, 0.123], ["Ga", 0.1667, 0.6667, 0.1643], ["Ga", 0.3333, 1.0, 0.1643], ["Ga", 0.1667, 0.1667, 0.1643], ["Ga", 0.3333, 0.5, 0.1643], ["Ga", 0.5, 0.8333, 0.1643], ["Ga", 0.5, 0.3333, 0.1643], ["Ga", 0.6667, 0.6667, 0.1643], ["Ga", 0.8333, 1.0, 0.1643], ["Ga", 0.6667, 0.1667, 0.1643], ["Ga", 0.8333, 0.5, 0.1643], ["Ga", 0.0, 0.8333, 0.1643], ["Ga", 1.0, 0.3333, 0.1643], ["N", 0.0, 0.5, 0.1778], ["N", 0.1667, 0.8333, 0.1778], ["N", 0.0, 0.0, 0.1778], ["N", 0.1667, 0.3333, 0.1778], ["N", 0.3333, 0.6667, 0.1778], ["N", 0.3333, 0.1667, 0.1778], ["N", 0.5, 0.5, 0.1778], ["N", 0.6667, 0.8333, 0.1778], ["N", 0.5, 0.0, 0.1778], ["N", 0.6667, 0.3333, 0.1778], ["N", 0.8333, 0.6667, 0.1778], ["N", 0.8333, 0.1667, 0.1778], ["Ga", 0.0, 0.5, 0.2191], ["Ga", 0.1667, 0.8333, 0.2191], ["Ga", 0.0, 0.0, 0.2191], ["Ga", 0.1667, 0.3333, 0.2191], ["Ga", 0.3333, 0.6667, 0.2191], ["Ga", 0.3333, 0.1667, 0.2191], ["Ga", 0.5, 0.5, 0.2191], ["Ga", 0.6667, 0.8333, 0.2191], ["Ga", 0.5, 0.0, 0.2191], ["Ga", 0.6667, 0.3333, 0.2191], ["Ga", 0.8333, 0.6667, 0.2191], ["Ga", 0.8333, 0.1667, 0.2191], ["N", 0.1667, 0.6667, 0.2326], ["N", 0.3333, 1.0, 0.2326], ["N", 0.1667, 0.1667, 0.2326], ["N", 0.3333, 0.5, 0.2326], ["N", 0.5, 0.8333, 0.2326], ["N", 0.5, 0.3333, 0.2326], ["N", 0.6667, 0.6667, 0.2326], ["N", 0.8333, 1.0, 0.2326], ["N", 0.6667, 0.1667, 0.2326], ["N", 0.8333, 0.5, 0.2326], ["N", 0.0, 0.8333, 0.2326], ["N", 1.0, 0.3333, 0.2326], ["H", 0.3333, 1.0, 0.2541], ["H", 0.1667, 0.1667, 0.2541], ["H", 0.3333, 0.5, 0.2541], ["H", 0.5, 0.8333, 0.2541], ["H", 0.6667, 0.6667, 0.2541], ["H", 0.6667, 0.1667, 0.2541], ["H", 0.8333, 0.5, 0.2541], ["H", 0.0, 0.8333, 0.2541], ["H", 1.0, 0.3333, 0.2541], ["O", 0.9485, 0.0696, 0.8557], ["O", 0.9097, 0.3108, 0.8729], ["O", 0.6559, 0.6333, 0.8022], ["Ta", 0.7759, 0.4584, 0.6974], ["B", 0.3272, 0.2929, 0.8711], ["Ta", 0.0063, 0.7917, 0.9335], ["O", 0.5837, 0.3924, 0.7042], ["O", 0.808, 0.3593, 0.6702], ["Ta", 0.5205, 0.5296, 0.831], ["O", 0.3706, 0.3578, 0.6829], ["O", 0.8554, 0.8331, 0.8675], ["O", 0.0617, 0.9469, 0.8416], ["B", 0.5021, 0.4428, 0.6906], ["B", 0.4897, 0.7047, 0.8785], ["O", 0.9114, 0.0303, 0.7223], ["O", 0.0167, 0.5571, 0.8773], ["O", 0.8352, 0.6784, 0.6272], ["Ta", 0.6153, 0.9638, 0.7989], ["O", 0.4687, 0.9485, 0.7263], ["O", 0.2904, 0.1938, 0.8499], ["O", 0.128, 0.0815, 0.7435], ["O", 0.3696, 0.6906, 0.87], ["O", 0.9865, 0.9982, 0.6302], ["O", 0.4522, 0.8376, 0.8173], ["B", 0.8083, 0.5507, 0.8452], ["O", 0.9919, 0.258, 0.664], ["O", 0.1149, 0.9721, 0.9159], ["B", 0.9159, 0.4366, 0.8674], ["B", 0.8691, 0.1684, 0.6519], ["B", 0.8199, 0.394, 0.6405], ["O", 0.3158, 0.9586, 0.663], ["O", 0.6764, 0.8228, 0.6348], ["O", 0.1179, 0.8184, 0.7496], ["Ta", 0.6803, 0.5151, 0.9422], ["O", 0.9923, 0.0068, 0.9612], ["O", 0.3488, 0.6668, 0.9614], ["Ta", 0.9085, 0.2036, 0.8421], ["Ta", 0.1083, 0.807, 0.8344], ["B", 0.3257, 0.6846, 0.7403], ["O", 0.3563, 0.77, 0.6658], ["O", 0.0016, 0.1511, 0.9178], ["O", 0.843, 0.1488, 0.9637], ["Ta", 0.1865, 0.9992, 0.7708], ["O", 0.7214, 0.8899, 0.7882], ["B", 0.7675, 0.9213, 0.6545], ["O", 0.8682, 0.6277, 0.7695], ["O", 0.5498, 0.7313, 0.9053], ["O", 0.1041, 0.5831, 0.7861], ["O", 0.1824, 0.3445, 0.9594], ["O", 0.5487, 0.5281, 0.9639], ["O", 0.2131, 0.307, 0.6319], ["O", 0.1183, 0.8333, 0.9651], ["O", 0.9504, 0.4762, 0.6305], ["Ta", 0.1898, 0.3331, 0.6701], ["O", 0.2564, 0.1386, 0.8003], ["O", 0.8186, 0.8396, 0.9209], ["O", 0.213, 0.8762, 0.8023], ["Ta", 0.5129, 0.8633, 0.9361], ["O", 0.6947, 0.5586, 0.8544], ["O", 0.368, 0.0511, 0.7559], ["O", 0.9841, 0.8975, 0.7868], ["O", 0.6614, 0.8566, 0.9619], ["Ta", 0.8393, 0.0216, 0.9376], ["Ta", 0.7159, 0.6986, 0.892], ["O", 0.8205, 0.1911, 0.6278], ["B", 0.0555, 0.1051, 0.7221], ["Ta", 0.2096, 0.698, 0.8851], ["Ta", 0.8085, 0.7555, 0.777], ["B", 0.386, 0.8929, 0.652], ["O", 0.2096, 0.8573, 0.8692], ["O", 0.1038, 0.7163, 0.9178], ["O", 0.2907, 0.6057, 0.6279], ["O", 0.5468, 0.5331, 0.6291], ["O", 0.7273, 0.1063, 0.8243], ["O", 0.4519, 0.3486, 0.8161], ["Ta", 0.1869, 0.5083, 0.9455], ["Ta", 0.2865, 0.66, 0.8063], ["O", 0.5862, 0.5135, 0.9089], ["O", 0.2935, 0.1701, 0.9597], ["O", 0.6701, 0.9249, 0.721], ["O", 0.571, 0.5827, 0.6842], ["O", 0.8177, 0.6161, 0.6793], ["O", 0.918, 0.6593, 0.8316], ["B", 0.7862, 0.9158, 0.7275], ["O", 0.6928, 0.3565, 0.6291], ["O", 0.2806, 0.2493, 0.8988], ["O", 0.0341, 0.5028, 0.9625], ["O", 0.4781, 0.9476, 0.6307], ["O", 0.1825, 0.6686, 0.8377], ["O", 0.4045, 0.4292, 0.8645], ["O", 0.3632, 0.7175, 0.7686], ["O", 0.6773, 0.0025, 0.9179], ["B", 0.9798, 0.9265, 0.6537], ["O", 0.8421, 0.6676, 0.9628], ["O", 0.3629, 0.8194, 0.9128], ["O", 0.3674, 0.5536, 0.8159], ["O", 0.5715, 0.0488, 0.77], ["O", 0.8099, 0.4297, 0.8511], ["O", 0.0849, 0.9214, 0.6668], ["B", 0.5293, 0.8644, 0.7227], ["O", 0.0382, 0.3169, 0.8191], ["Ta", 0.6937, 0.6554, 0.6515], ["B", 0.2995, 0.637, 0.6555], ["B", 0.33, 0.2237, 0.822], ["O", 0.5797, 0.6954, 0.8595], ["O", 0.8368, 0.6318, 0.9118], ["B", 0.184, 0.9023, 0.6525], ["O", 0.1928, 0.5228, 0.908], ["O", 0.4384, 0.724, 0.7227], ["O", 0.9005, 0.4924, 0.7274], ["O", 0.1467, 0.8218, 0.6291], ["O", 0.2451, 0.523, 0.6742], ["O", 0.1248, 0.2049, 0.7028], ["O", 0.7744, 0.7969, 0.7402], ["B", 0.9562, 0.9493, 0.8549], ["B", 0.4668, 0.0175, 0.7497], ["O", 0.7798, 0.038, 0.6644], ["Ta", 0.1701, 0.149, 0.9301], ["Ta", 0.0391, 0.6285, 0.7535], ["O", 0.4843, 0.9708, 0.9623], ["O", 0.845, 0.8648, 0.6679], ["O", 0.1901, 0.623, 0.7327], ["O", 0.6717, 0.3588, 0.9594]]}, "structure_after_r2scan": {"lattice_angstrom": [[9.567, 5.524, 0.0], [-9.567, 5.524, 0.0], [0.0, 0.0, 47.419]], "sites_fractional": [["Ga", 0.9981, 0.4988, 0.593], ["Ga", 0.164, 0.8303, 0.5912], ["Ga", 0.9989, 0.9957, 0.5918], ["Ga", 0.1732, 0.3343, 0.5945], ["Ga", 0.33, 0.6625, 0.5917], ["Ga", 0.3329, 0.1665, 0.5858], ["Ga", 0.5033, 0.503, 0.5913], ["Ga", 0.6665, 0.8318, 0.592], ["Ga", 0.5002, 0.9969, 0.5938], ["Ga", 0.6715, 0.335, 0.5914], ["Ga", 0.8356, 0.6649, 0.5891], ["Ga", 0.8353, 0.1696, 0.5903], ["N", 0.1645, 0.6648, 0.5782], ["N", 0.3347, 0.9993, 0.5787], ["N", 0.1644, 0.1638, 0.5782], ["N", 0.3354, 0.4974, 0.5781], ["N", 0.4997, 0.8302, 0.5791], ["N", 0.5016, 0.3335, 0.5787], ["N", 0.6685, 0.6696, 0.5772], ["N", 0.8325, 0.9987, 0.5788], ["N", 0.663, 0.163, 0.5782], ["N", 0.8344, 0.4992, 0.5763], ["N", 0.0012, 0.8343, 0.577], ["N", 0.0079, 0.3354, 0.5788], ["Ga", 0.1656, 0.6655, 0.5373], ["Ga", 0.3338, 0.9984, 0.5368], ["Ga", 0.1646, 0.1668, 0.5367], ["Ga", 0.3331, 0.4992, 0.5374], ["Ga", 0.5, 0.8326, 0.5376], ["Ga", 0.5021, 0.3351, 0.5367], ["Ga", 0.667, 0.6676, 0.5366], ["Ga", 0.8328, 0.9994, 0.5373], ["Ga", 0.6656, 0.1658, 0.5373], ["Ga", 0.8342, 0.5, 0.5364], ["Ga", 0.0002, 0.8337, 0.5366], ["Ga", 0.0022, 0.3348, 0.5377], ["N", 0.0, 0.5, 0.5234], ["N", 0.1667, 0.8333, 0.5234], ["N", 0.0, 0.0, 0.5234], ["N", 0.1667, 0.3333, 0.5234], ["N", 0.3333, 0.6667, 0.5234], ["N", 0.3333, 0.1667, 0.5234], ["N", 0.5, 0.5, 0.5234], ["N", 0.6667, 0.8333, 0.5234], ["N", 0.5, 0.0, 0.5234], ["N", 0.6667, 0.3333, 0.5234], ["N", 0.8333, 0.6667, 0.5234], ["N", 0.8333, 0.1667, 0.5234], ["Ga", 0.0, 0.5, 0.4822], ["Ga", 0.1667, 0.8333, 0.4822], ["Ga", 0.0, 0.0, 0.4822], ["Ga", 0.1667, 0.3333, 0.4822], ["Ga", 0.3333, 0.6667, 0.4822], ["Ga", 0.3333, 0.1667, 0.4822], ["Ga", 0.5, 0.5, 0.4822], ["Ga", 0.6667, 0.8333, 0.4822], ["Ga", 0.5, 0.0, 0.4822], ["Ga", 0.6667, 0.3333, 0.4822], ["Ga", 0.8333, 0.6667, 0.4822], ["Ga", 0.8333, 0.1667, 0.4822], ["N", 0.1667, 0.6667, 0.4687], ["N", 0.3333, 1.0, 0.4687], ["N", 0.1667, 0.1667, 0.4687], ["N", 0.3333, 0.5, 0.4687], ["N", 0.5, 0.8333, 0.4687], ["N", 0.5, 0.3333, 0.4687], ["N", 0.6667, 0.6667, 0.4687], ["N", 0.8333, 1.0, 0.4687], ["N", 0.6667, 0.1667, 0.4687], ["N", 0.8333, 0.5, 0.4687], ["N", 0.0, 0.8333, 0.4687], ["N", 1.0, 0.3333, 0.4687], ["Ga", 0.1667, 0.6667, 0.4274], ["Ga", 0.3333, 1.0, 0.4274], ["Ga", 0.1667, 0.1667, 0.4274], ["Ga", 0.3333, 0.5, 0.4274], ["Ga", 0.5, 0.8333, 0.4274], ["Ga", 0.5, 0.3333, 0.4274], ["Ga", 0.6667, 0.6667, 0.4274], ["Ga", 0.8333, 1.0, 0.4274], ["Ga", 0.6667, 0.1667, 0.4274], ["Ga", 0.8333, 0.5, 0.4274], ["Ga", 0.0, 0.8333, 0.4274], ["Ga", 1.0, 0.3333, 0.4274], ["N", 0.0, 0.5, 0.4139], ["N", 0.1667, 0.8333, 0.4139], ["N", 0.0, 0.0, 0.4139], ["N", 0.1667, 0.3333, 0.4139], ["N", 0.3333, 0.6667, 0.4139], ["N", 0.3333, 0.1667, 0.4139], ["N", 0.5, 0.5, 0.4139], ["N", 0.6667, 0.8333, 0.4139], ["N", 0.5, 0.0, 0.4139], ["N", 0.6667, 0.3333, 0.4139], ["N", 0.8333, 0.6667, 0.4139], ["N", 0.8333, 0.1667, 0.4139], ["Ga", 0.0, 0.5, 0.3726], ["Ga", 0.1667, 0.8333, 0.3726], ["Ga", 0.0, 0.0, 0.3726], ["Ga", 0.1667, 0.3333, 0.3726], ["Ga", 0.3333, 0.6667, 0.3726], ["Ga", 0.3333, 0.1667, 0.3726], ["Ga", 0.5, 0.5, 0.3726], ["Ga", 0.6667, 0.8333, 0.3726], ["Ga", 0.5, 0.0, 0.3726], ["Ga", 0.6667, 0.3333, 0.3726], ["Ga", 0.8333, 0.6667, 0.3726], ["Ga", 0.8333, 0.1667, 0.3726], ["N", 0.1667, 0.6667, 0.3591], ["N", 0.3333, 1.0, 0.3591], ["N", 0.1667, 0.1667, 0.3591], ["N", 0.3333, 0.5, 0.3591], ["N", 0.5, 0.8333, 0.3591], ["N", 0.5, 0.3333, 0.3591], ["N", 0.6667, 0.6667, 0.3591], ["N", 0.8333, 1.0, 0.3591], ["N", 0.6667, 0.1667, 0.3591], ["N", 0.8333, 0.5, 0.3591], ["N", 0.0, 0.8333, 0.3591], ["N", 1.0, 0.3333, 0.3591], ["H", 0.3333, 1.0, 0.3376], ["H", 0.1667, 0.1667, 0.3376], ["H", 0.3333, 0.5, 0.3376], ["H", 0.5, 0.8333, 0.3376], ["H", 0.6667, 0.6667, 0.3376], ["H", 0.6667, 0.1667, 0.3376], ["H", 0.8333, 0.5, 0.3376], ["H", 0.0, 0.8333, 0.3376], ["H", 1.0, 0.3333, 0.3376], ["Ga", 0.0016, 0.5014, 0.0009], ["Ga", 0.1637, 0.8354, 0.0012], ["Ga", 0.9976, 0.9993, 0.9999], ["Ga", 0.166, 0.3298, 0.0001], ["Ga", 0.3382, 0.6717, 0.0017], ["Ga", 0.3284, 0.1663, 0.9975], ["Ga", 0.5032, 0.5026, 0.0011], ["Ga", 0.6668, 0.8357, 0.0003], ["Ga", 0.4986, 0.0006, 0.0002], ["Ga", 0.666, 0.3342, 0.9985], ["Ga", 0.836, 0.6708, 0.0021], ["Ga", 0.8331, 0.1664, 0.0012], ["N", 0.1692, 0.6699, 0.0137], ["N", 0.3326, 0.0033, 0.0128], ["N", 0.1647, 0.1658, 0.0134], ["N", 0.3332, 0.4998, 0.0131], ["N", 0.5011, 0.8357, 0.0145], ["N", 0.4975, 0.3308, 0.0125], ["N", 0.6683, 0.6705, 0.0144], ["N", 0.8327, 0.9997, 0.0144], ["N", 0.6657, 0.1689, 0.0128], ["N", 0.8339, 0.4998, 0.0133], ["N", 0.9983, 0.8362, 0.0152], ["N", 0.0018, 0.3342, 0.0137], ["Ga", 0.1671, 0.6674, 0.0549], ["Ga", 0.3334, 0.0012, 0.0542], ["Ga", 0.1665, 0.1662, 0.0545], ["Ga", 0.3332, 0.4996, 0.0547], ["Ga", 0.5007, 0.834, 0.0552], ["Ga", 0.4993, 0.3321, 0.054], ["Ga", 0.6671, 0.6679, 0.0551], ["Ga", 0.8335, 0.9995, 0.0549], ["Ga", 0.6664, 0.1673, 0.0543], ["Ga", 0.8331, 0.4995, 0.0546], ["Ga", 0.9996, 0.8342, 0.0555], ["Ga", 0.0005, 0.3333, 0.0548], ["N", 0.0, 0.5, 0.0683], ["N", 0.1667, 0.8333, 0.0683], ["N", 0.0, 0.0, 0.0683], ["N", 0.1667, 0.3333, 0.0683], ["N", 0.3333, 0.6667, 0.0683], ["N", 0.3333, 0.1667, 0.0683], ["N", 0.5, 0.5, 0.0683], ["N", 0.6667, 0.8333, 0.0683], ["N", 0.5, 0.0, 0.0683], ["N", 0.6667, 0.3333, 0.0683], ["N", 0.8333, 0.6667, 0.0683], ["N", 0.8333, 0.1667, 0.0683], ["Ga", 0.0, 0.5, 0.1095], ["Ga", 0.1667, 0.8333, 0.1095], ["Ga", 0.0, 0.0, 0.1095], ["Ga", 0.1667, 0.3333, 0.1095], ["Ga", 0.3333, 0.6667, 0.1095], ["Ga", 0.3333, 0.1667, 0.1095], ["Ga", 0.5, 0.5, 0.1095], ["Ga", 0.6667, 0.8333, 0.1095], ["Ga", 0.5, 0.0, 0.1095], ["Ga", 0.6667, 0.3333, 0.1095], ["Ga", 0.8333, 0.6667, 0.1095], ["Ga", 0.8333, 0.1667, 0.1095], ["N", 0.1667, 0.6667, 0.123], ["N", 0.3333, 1.0, 0.123], ["N", 0.1667, 0.1667, 0.123], ["N", 0.3333, 0.5, 0.123], ["N", 0.5, 0.8333, 0.123], ["N", 0.5, 0.3333, 0.123], ["N", 0.6667, 0.6667, 0.123], ["N", 0.8333, 1.0, 0.123], ["N", 0.6667, 0.1667, 0.123], ["N", 0.8333, 0.5, 0.123], ["N", 0.0, 0.8333, 0.123], ["N", 1.0, 0.3333, 0.123], ["Ga", 0.1667, 0.6667, 0.1643], ["Ga", 0.3333, 1.0, 0.1643], ["Ga", 0.1667, 0.1667, 0.1643], ["Ga", 0.3333, 0.5, 0.1643], ["Ga", 0.5, 0.8333, 0.1643], ["Ga", 0.5, 0.3333, 0.1643], ["Ga", 0.6667, 0.6667, 0.1643], ["Ga", 0.8333, 1.0, 0.1643], ["Ga", 0.6667, 0.1667, 0.1643], ["Ga", 0.8333, 0.5, 0.1643], ["Ga", 0.0, 0.8333, 0.1643], ["Ga", 1.0, 0.3333, 0.1643], ["N", 0.0, 0.5, 0.1778], ["N", 0.1667, 0.8333, 0.1778], ["N", 0.0, 0.0, 0.1778], ["N", 0.1667, 0.3333, 0.1778], ["N", 0.3333, 0.6667, 0.1778], ["N", 0.3333, 0.1667, 0.1778], ["N", 0.5, 0.5, 0.1778], ["N", 0.6667, 0.8333, 0.1778], ["N", 0.5, 0.0, 0.1778], ["N", 0.6667, 0.3333, 0.1778], ["N", 0.8333, 0.6667, 0.1778], ["N", 0.8333, 0.1667, 0.1778], ["Ga", 0.0, 0.5, 0.2191], ["Ga", 0.1667, 0.8333, 0.2191], ["Ga", 0.0, 0.0, 0.2191], ["Ga", 0.1667, 0.3333, 0.2191], ["Ga", 0.3333, 0.6667, 0.2191], ["Ga", 0.3333, 0.1667, 0.2191], ["Ga", 0.5, 0.5, 0.2191], ["Ga", 0.6667, 0.8333, 0.2191], ["Ga", 0.5, 0.0, 0.2191], ["Ga", 0.6667, 0.3333, 0.2191], ["Ga", 0.8333, 0.6667, 0.2191], ["Ga", 0.8333, 0.1667, 0.2191], ["N", 0.1667, 0.6667, 0.2326], ["N", 0.3333, 1.0, 0.2326], ["N", 0.1667, 0.1667, 0.2326], ["N", 0.3333, 0.5, 0.2326], ["N", 0.5, 0.8333, 0.2326], ["N", 0.5, 0.3333, 0.2326], ["N", 0.6667, 0.6667, 0.2326], ["N", 0.8333, 1.0, 0.2326], ["N", 0.6667, 0.1667, 0.2326], ["N", 0.8333, 0.5, 0.2326], ["N", 0.0, 0.8333, 0.2326], ["N", 1.0, 0.3333, 0.2326], ["H", 0.3333, 1.0, 0.2541], ["H", 0.1667, 0.1667, 0.2541], ["H", 0.3333, 0.5, 0.2541], ["H", 0.5, 0.8333, 0.2541], ["H", 0.6667, 0.6667, 0.2541], ["H", 0.6667, 0.1667, 0.2541], ["H", 0.8333, 0.5, 0.2541], ["H", 0.0, 0.8333, 0.2541], ["H", 1.0, 0.3333, 0.2541], ["O", 0.94, 0.0594, 0.8575], ["O", 0.9066, 0.3102, 0.8732], ["O", 0.6514, 0.6303, 0.8018], ["Ta", 0.7769, 0.4473, 0.697], ["B", 0.3221, 0.2943, 0.8714], ["Ta", 0.0032, 0.7941, 0.9336], ["O", 0.5827, 0.3743, 0.7021], ["O", 0.8145, 0.3524, 0.6697], ["Ta", 0.5162, 0.5289, 0.8307], ["O", 0.3729, 0.34, 0.679], ["O", 0.8499, 0.8211, 0.8667], ["O", 0.0602, 0.9438, 0.8428], ["B", 0.5019, 0.4248, 0.6887], ["B", 0.4825, 0.6993, 0.8787], ["O", 0.9183, 0.0366, 0.7203], ["O", 0.0124, 0.5567, 0.8771], ["O", 0.8325, 0.6727, 0.6271], ["Ta", 0.6108, 0.964, 0.8], ["O", 0.4806, 0.9672, 0.7264], ["O", 0.2858, 0.1933, 0.8507], ["O", 0.1269, 0.0871, 0.7449], ["O", 0.3615, 0.6833, 0.8702], ["O", 0.9828, 0.9914, 0.6304], ["O", 0.4468, 0.8392, 0.8186], ["B", 0.8022, 0.5473, 0.8446], ["O", 0.9959, 0.2477, 0.6638], ["O", 0.1097, 0.9726, 0.9152], ["B", 0.9114, 0.4345, 0.8674], ["B", 0.8717, 0.1634, 0.6516], ["B", 0.8237, 0.3901, 0.6405], ["O", 0.3098, 0.9452, 0.6646], ["O", 0.6739, 0.8168, 0.6344], ["O", 0.1136, 0.8219, 0.7493], ["Ta", 0.6784, 0.513, 0.9423], ["O", 0.9867, 0.0024, 0.9608], ["O", 0.3509, 0.6665, 0.9611], ["Ta", 0.9067, 0.1978, 0.8433], ["Ta", 0.1025, 0.8019, 0.8343], ["B", 0.33, 0.7007, 0.7403], ["O", 0.3662, 0.7668, 0.6651], ["O", 0.9975, 0.1503, 0.9179], ["O", 0.8395, 0.1508, 0.9635], ["Ta", 0.1823, 0.9983, 0.7713], ["O", 0.7112, 0.8858, 0.7882], ["B", 0.7641, 0.9149, 0.654], ["O", 0.8646, 0.6318, 0.7675], ["O", 0.543, 0.727, 0.9054], ["O", 0.1026, 0.5828, 0.7847], ["O", 0.1797, 0.3395, 0.9592], ["O", 0.5454, 0.5264, 0.9635], ["O", 0.2144, 0.3057, 0.631], ["O", 0.1178, 0.8349, 0.9648], ["O", 0.9532, 0.4747, 0.6301], ["Ta", 0.1948, 0.3294, 0.6698], ["O", 0.2523, 0.1344, 0.8013], ["O", 0.813, 0.8403, 0.9201], ["O", 0.2054, 0.8697, 0.802], ["Ta", 0.5083, 0.8608, 0.9364], ["O", 0.6861, 0.5517, 0.8535], ["O", 0.3645, 0.0523, 0.7563], ["O", 0.9784, 0.8969, 0.7873], ["O", 0.6602, 0.8559, 0.9617], ["Ta", 0.8348, 0.0222, 0.9376], ["Ta", 0.7101, 0.6966, 0.8922], ["O", 0.8279, 0.1909, 0.6274], ["B", 0.061, 0.1146, 0.7229], ["Ta", 0.2043, 0.6956, 0.8853], ["Ta", 0.8037, 0.7566, 0.7766], ["B", 0.3867, 0.8894, 0.6525], ["O", 0.2115, 0.8548, 0.8682], ["O", 0.0996, 0.7191, 0.9172], ["O", 0.2817, 0.6022, 0.6274], ["O", 0.5462, 0.5304, 0.6288], ["O", 0.7274, 0.1046, 0.8251], ["O", 0.4457, 0.3469, 0.8162], ["Ta", 0.1874, 0.5062, 0.9459], ["Ta", 0.2849, 0.6639, 0.806], ["O", 0.5853, 0.5089, 0.9086], ["O", 0.2907, 0.1661, 0.9594], ["O", 0.6784, 0.9384, 0.7202], ["O", 0.5682, 0.5668, 0.6839], ["O", 0.8148, 0.6032, 0.6786], ["O", 0.911, 0.6558, 0.8307], ["B", 0.7921, 0.9253, 0.7269], ["O", 0.696, 0.3529, 0.6291], ["O", 0.2764, 0.2515, 0.8992], ["O", 0.0367, 0.5052, 0.9625], ["O", 0.4758, 0.9521, 0.6309], ["O", 0.1743, 0.662, 0.837], ["O", 0.396, 0.4302, 0.8643], ["O", 0.3637, 0.7315, 0.7687], ["O", 0.6724, 0.9998, 0.9177], ["B", 0.9764, 0.9208, 0.654], ["O", 0.8388, 0.6679, 0.9628], ["O", 0.3596, 0.8166, 0.9128], ["O", 0.3665, 0.5568, 0.8147], ["O", 0.5683, 0.0526, 0.7716], ["O", 0.8062, 0.4277, 0.8509], ["O", 0.0812, 0.916, 0.6674], ["B", 0.538, 0.8804, 0.7231], ["O", 0.0333, 0.3056, 0.8193], ["Ta", 0.6926, 0.6489, 0.6519], ["B", 0.3025, 0.6334, 0.655], ["B", 0.3253, 0.2219, 0.8228], ["O", 0.5746, 0.6938, 0.8596], ["O", 0.8341, 0.6332, 0.912], ["B", 0.1811, 0.8968, 0.6532], ["O", 0.1862, 0.5198, 0.9085], ["O", 0.4458, 0.7406, 0.7233], ["O", 0.9036, 0.4898, 0.727], ["O", 0.1463, 0.8258, 0.6287], ["O", 0.2536, 0.5196, 0.6737], ["O", 0.137, 0.2205, 0.7051], ["O", 0.777, 0.8061, 0.7398], ["B", 0.9522, 0.9425, 0.8559], ["B", 0.468, 0.0245, 0.7507], ["O", 0.777, 0.0327, 0.6633], ["Ta", 0.1667, 0.1493, 0.9303], ["Ta", 0.0386, 0.631, 0.7526], ["O", 0.4815, 0.9703, 0.9622], ["O", 0.8403, 0.8579, 0.6677], ["O", 0.196, 0.6396, 0.7315], ["O", 0.6714, 0.3573, 0.9593]]}, "definitions": "The barrier for holes is the channel's valence edge less the insulator's, and that for electrons is the insulator's conduction edge less the channel's. By our own rule, the glass's valence edge passes over one filled level for every 20 anions, which in oxides usually puts it 0.2 to 0.7 eV under the highest, and with nitrogen can put it further. Its conduction edge passes over up to as many empty levels that are spread over fewer than ten atoms.", "run_times": ["r²SCAN and HSE06 on the channel's crystal (4 atoms): 11 s on 16 vCPUs (Intel Xeon).", "melt, quench and vibrations of the glass with PET-MAD, 6 runs (108 atoms): 2,777 to 2,928 s each on 4 vCPUs (AMD EPYC).", "r²SCAN relaxation of the glass in the DFT code, 6 runs (108 atoms): 196 to 463 s each on 16 vCPUs (AMD EPYC).", "levels of the glass in the DFT code, once with HSE06 and twice with dielectric-dependent PBE0, 6 runs (108 atoms): 207 to 938 s each on 16 vCPUs (AMD EPYC).", "melt and quench of the insulator on the channel with PET-MAD, 10 runs (291 atoms): 809 to 2,109 s each on 16 vCPUs (AMD EPYC, Intel Xeon).", "r²SCAN relaxation of the stack in the DFT code, 10 runs (381 atoms): 459 to 954 s each on 16 vCPUs (AMD EPYC, Intel Xeon)."]}